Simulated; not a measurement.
{"fragment": "CH2CCHCCH", "formula": "C5H4", "face": "Ir(100)", "about": "Part of a network of reactions for the thermal atomic layer deposition of Ir on itself. The slab was cut from the crystal at rev-vdW-DF2's lattice (a = 3.859 Å), and is 7.7 Å thick, with its lowest 60% of atoms held. In rev-vdW-DF2 its surface energy is 22% above that of the lowest face that was tried, (111). In rev-vdW-DF2's tests of this slab with Cl, CO and an adatom, a finer k-mesh than the energies' moved an energy of adsorption by up to 0.009 eV (0.5%), a wider cell (where the site was the same) by 0.02 eV (0.9%), and more held layers by 0.06 eV (3.3%), where the percentages are of those energies' mean size. This face is as it was cut. A real clean Ir(100) takes on a denser, nearly hexagonal top layer, which many adsorbates undo, and which wasn't calculated.", "method": "Plane-wave PAW DFT. rev-vdW-DF2 made the structures and vibrations, from starts that learned potentials proposed, and r²SCAN+rVV10, optB88-vdW and RPBE are single points on those structures. optB88-vdW is close kin to rev-vdW-DF2, so their agreement shows little, and RPBE has no dispersion, so it binds large fragments too weakly. A star marks what is adsorbed. Each fragment is alone in its cell on a clean face, where a film that grows is crowded and rough. Energies are electronic, with no zero-point energy unless they say so. The slab is Ir80, with its lowest 48 atoms held, in a cell of 1.19 nm² by 25 Å, with a dipole correction. Its k-mesh is 2×2 shifted for structures and 3×3 shifted for energies, which are extrapolated from a Gaussian smearing of 0.2 eV. Each energy had a search for lower electronic states. rev-vdW-DF2's also tested for a magnet, and the other methods have spin only where it found one. Free molecules and solids were relaxed in rev-vdW-DF2 too, in cells and meshes of their own, and each method has one cutoff for them and the slab. Atoms count as bonded within 1.22 times the sum of their covalent radii plus 0.1 Å, and hollows of different stacking aren't told apart. Wavenumbers are with the slab held still, so by the reduced mass the stretch of a bond to one of its atoms is too low, by up to about half where that atom is much the lighter.", "search": "The learned potential PET-MAD relaxed 112 starts, which were made by docking it at random sites. It then tried 96 changes to the lowest. Another learned potential relaxed 144 more starts. DFT relaxed 4 of the proposed structures.", "known_errors": ["Against 9 binding energies of H, O and small molecules on Ru, Rh and Ir, derived from measurements, the mean absolute error was 0.33 eV (29% of the mean size) in rev-vdW-DF2, 0.49 (43%) in r²SCAN+rVV10, 0.33 (29%) in optB88-vdW and 0.29 (25%) in RPBE. In rev-vdW-DF2, all of them were too strong. RPBE's error is mostly that of NH₃ and two alkanes, which it binds too weakly or not at all. In rev-vdW-DF2, 7 differences between them of over 0.2 eV (0.61 on average) were 25% off, and 100% had the right sign. So rev-vdW-DF2 missed our pass mark (0.2 eV and 25%, with differences under 50% off and 85% right in sign). Trends between faces are barely tested. No measured case had a halogen, a precursor or a large ligand, or was on Mo or a compound.", "A random 75 early fragments were searched again, about three times as hard and from another seed. In rev-vdW-DF2 that found a state over 0.1 eV lower (3% of a mean formation energy) in 6 of them, by at most 0.8 eV. The larger ones among them had had about 50 to 65 starts on PET-MAD, where later ones have 112."], "first_starts_that_became_something_else_on_PET-MAD": {"CH2CCHCC* + H*": 5, "CHCCH2CCH*": 1, "CHCCHCCH* + H*": 1}, "adsorption_energy_eV": {"reaction": "CH2CCHCCH(g) → CH2CCHCCH*", "rev-vdW-DF2": -5.82, "r²SCAN+rVV10": -6.42, "optB88-vdW": -5.51, "RPBE": -4.24, "range": "2.18 eV, 40% of their mean size (0.91 eV without RPBE)", "signs": "agree"}, "formation_energy_eV": {"reaction": "5 CH4(g) → CH2CCHCCH* + 8 H2(g)", "rev-vdW-DF2": 3.55, "r²SCAN+rVV10": 3.92, "optB88-vdW": 3.73, "RPBE": 5.41, "range": "1.86 eV, 45% of their mean size (0.37 eV without RPBE)", "signs": "agree"}, "desorption": {"about": "Whole, by detailed balance with an ideal gas, assuming that every collision sticks with no barrier, on 15 sites a nm². It may react sooner. The adsorbate's atoms vibrate harmonically on a rigid slab, with imaginary modes and those under 50 cm⁻¹ raised to that, which understates the entropy of what is loosely bound.", "°C": [200, 300, 400], "rev-vdW-DF2_zero_point_change_on_adsorbing_eV": 0.08, "free_energy_of_adsorption_at_10_Pa_eV": {"rev-vdW-DF2": [-4.21, -3.87, -3.54], "r²SCAN+rVV10": [-4.81, -4.48, -4.15], "optB88-vdW": [-3.9, -3.56, -3.23], "RPBE": [-2.63, -2.29, -1.96]}, "log10_rate_constant_per_s": {"rev-vdW-DF2": [-40.8, -30.1, -22.6], "r²SCAN+rVV10": [-47.2, -35.4, -27.1], "optB88-vdW": [-37.5, -27.4, -20.3], "RPBE": [-24.0, -16.2, -10.8], "range": [23.2, 19.2, 16.3], "range_without_RPBE": [9.7, 8.0, 6.8]}}, "in_rev-vdW-DF2": {"bonded": "C to 2 Ir (×3); C to 1 Ir (×2)", "bonds_to_the_slab_Å": {"C1–Ir(s)": [2.13, 2.14], "C3–Ir(s)": [2.01, 2.15], "C4–Ir(s)": [2.21], "C6–Ir(s)": [2.04, 2.24], "C7–Ir(s)": [2.19]}, "own_bonds_Å": {"C1–H2": 1.1, "C1–C3": 1.47, "C3–C4": 1.43, "C4–H5": 1.1, "C4–C6": 1.5, "C6–C7": 1.43, "C7–H8": 1.09, "C7–H9": 1.1}, "bader_charge_e": -0.55, "bader_charges_e": {"C1": -0.22, "H2": 0.07, "C3": -0.23, "C4": -0.06, "H5": 0.07, "C6": -0.2, "C7": -0.09, "H8": 0.06, "H9": 0.05}, "work_function_eV": {"clean": 5.81, "with_it": 5.09}, "d_band_centre_of_the_bonded_atoms_when_clean_eV": -2.02, "largest_move_of_a_slab_atom_Å": 0.16, "wavenumbers_cm-1": "176 229 260 342 379 404 466 473 520 562 609 722 729 826 885 921 989 1049 1066 1185 1253 1338 1413 2981 2992 3006 3077", "poses_and_their_eV_above_it_on_the_structures_mesh": [["C to 2 Ir (×3); C to 1 Ir (×2)", 0.0], ["C to 2 Ir (×3); C to 1 Ir (×2)", 0.28], ["C to 2 Ir (×3); C to 1 Ir (×2)", 0.34], ["C to 2 Ir (×3); C to 1 Ir (×2)", 0.46]], "structure_Å": "C1 0.00 0.00 1.53; H2 -0.04 0.48 2.52; C3 0.10 -1.46 1.41; C4 -0.59 -2.59 1.96; H5 -1.27 -2.49 2.82; C6 -0.22 -4.00 1.61; C7 0.77 -4.80 2.25; H8 0.58 -5.86 2.43; H9 1.44 -4.31 2.97; Ir(s) 1.32 0.82 0.08; Ir(s) -1.36 0.80 0.08; Ir(s) 1.46 -1.86 0.00; Ir(s) -1.50 -1.92 0.06; Ir(s) 1.38 -4.60 0.15; Ir(s) -1.41 -4.63 0.08"}, "run_times": ["a search for a fragment's poses with the learned potential PET-MAD (89 atoms): 662 s on 16 vCPUs (AMD EPYC).", "relaxations with a learned potential, and not DFT (89 atoms): 16 s on one shared H100.", "rev-vdW-DF2 relaxation of a slab, 5 runs (80 to 89 atoms): 58 to 157 s each on 16 vCPUs (AMD EPYC, Intel Xeon).", "rev-vdW-DF2 single point on a slab, with a search for lower electronic states, 3 runs (80 to 89 atoms): 29 to 641 s each on 16 vCPUs (AMD EPYC).", "r²SCAN+rVV10 single point on a slab, with a search for lower electronic states, 2 runs (80 to 89 atoms): 193 to 533 s each on 16 vCPUs (AMD EPYC, Intel Xeon).", "optB88-vdW single point on a slab, with a search for lower electronic states, 2 runs (80 to 89 atoms): 49 to 158 s each on 16 vCPUs (AMD EPYC, Intel Xeon).", "RPBE single point on a slab, with a search for lower electronic states, 2 runs (80 to 89 atoms): 56 to 74 s each on 16 vCPUs (AMD EPYC, Intel Xeon).", "rev-vdW-DF2 force constants of an adsorbate by finite differences in the DFT code, 2 runs (89 atoms): 637 to 718 s each on 16 vCPUs (AMD EPYC, Intel Xeon)."]}